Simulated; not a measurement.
{"formula": "YSbI6", "space_group": "C2", "property": "Bader charges", "method": {"name": "r²SCAN+rVV10, with Bader's analysis of the density", "program": "our DFT code", "known_error": "In our tests on over 100 crystals, our DFT code's and VASP's mean charges of an element differed by 0.01 e in the median, and by about 0.3 e at most, in perchlorates, where our DFT code's match a calculation with all the electrons."}, "notes": ["A Bader charge is not an oxidation state: in a salt it's usually smaller, and in an alloy it also counts how the atoms share the space.", "Our own script averages the atoms' charges, and gives any maximum of the density on a bond between two like atoms of a non-metal or metalloid to those atoms.", "The values leave out spin–orbit coupling.", "The remaining notes are on the crystal's structure and ground state.", "The gap of a halide in r²SCAN+rVV10 is typically 25 to 35% too narrow, by our tests.", "With spin–orbit coupling a gap in r²SCAN+rVV10 is usually too narrow, so it needn't be nearer the real one than the gap without."], "values": {"mean_charges_e": {"Y": 1.97, "Sb": 1.06, "I": -0.5}, "mean_basin_volumes_Å3": {"Y": 15.9, "Sb": 22.8, "I": 49.3}}, "structure": {"cell": {"a": 7.488, "b": 12.961, "c": 7.375, "beta": 109.59}, "sites": [["Y", "2a", 0, 0, 0], ["Sb", "2a", 0, 0.3333, 0], ["I", "4c", 0.2416, 0.1663, 0.2548], ["I", "4c", 0.2477, 0.3364, 0.7498], ["I", "4c", 0.248, 0.9967, 0.7494]], "relaxed_in": "r²SCAN+rVV10", "starting_structure": "a calculated one from the Open Quantum Materials Database"}, "ground_state": {"method": "r²SCAN+rVV10", "program": "our DFT code", "energy_above_hull_meV_per_atom": 3, "magnetic_order": "none"}, "run_times": {"this_property": ["Our DFT code, r²SCAN+rVV10 single point with Bader charges (8 atoms, 5×5×5 k-mesh): 66 s on 4 vCPUs (Intel Xeon)."]}}